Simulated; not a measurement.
{"formula": "Nd2Ir7", "space_group": "R-3m", "property": "optical response and colour of a metal", "method": {"name": "r²SCAN", "program": "our DFT code", "known_error": "In our tests on 21 metals, its reflectance near 633 nm missed the measured one by 4 percentage points in the median, but by 19 to 28 in copper, TiN and AuAl₂, and in an earlier test by 38 in VN."}, "notes": ["The spectrum is that of independent particles, without local fields or spin–orbit coupling. The free electrons' damping isn't calculated, but taken as 0.1 eV. The transitions between bands are smeared by 0.1 eV, and their lifetimes, which would smooth peaks and dips, are left out.", "A reflectance is a flat surface's at normal incidence, and the colour is that of its mirror reflection in daylight. They and ε are means over polarisations. The film is free-standing and has that mean ε, and the sunlight is AM1.5G. The sphere is far smaller than the wavelength, and a value for a range is a mean over photon energy.", "The 4f electrons of Nd are held in the core, so every transition from or to them is missing.", "The lowest plasmon is taken as the first energy at which ε₁ rises through zero with an ε₂ under 2, or under 5 if that zero is sharp. The strongest peak of energy loss can lie far higher. Over 8 eV ε₁ often grazes zero, so the plasmon can be many eV wide, and another zero could have counted. Its energy hasn't been tested against measurement.", "The remaining notes are on the crystal's structure and ground state.", "Nd is calculated as trivalent, with its 4f electrons held in the core, so their moment and levels are left out. Its PAW file is pslibrary's, regenerated with an added f projector that was set by agreement with VASP.", "The ground state's values with spin–orbit coupling are our DFT code's without it, plus the changes that VASP finds in r²SCAN, since our DFT code can't add it with our PAW files that hold 4f electrons in the core."], "structure": {"cell": {"a": 5.333, "c": 39.358}, "sites": [["Nd", "6c", 0, 0, 0.3526], ["Nd", "6c", 0, 0, 0.4499], ["Ir", "3a", 0, 0, 0], ["Ir", "6c", 0, 0, 0.1115], ["Ir", "6c", 0, 0, 0.2222], ["Ir", "9d", 0.5, 0, 0.5], ["Ir", "18h", 0.1659, 0.8341, 0.9424]], "relaxed_in": "r²SCAN", "starting_structure": "a calculated one from the Materials Project"}, "values": {"unscreened_plasma_energy_of_free_electrons_eV": 3.05, "least_unscreened_plasma_energy_over_polarisations_eV": 2.6, "polarisation_of_plasmon_and_onset": "across c", "lowest_plasmon_eV": 14.85, "interband_onset_eV": null, "reflectance_percent": {"450 nm": 60, "550 nm": 65, "633 nm": 65, "650 nm": 65}, "permittivity_at_633_nm": {"ε1": -8.1, "ε2": 32}, "interband_ε2": {"0.5 eV": 140, "0.75 eV": 70, "1 eV": 53, "1.25 eV": 45, "1.5 eV": 42, "2 eV": 31, "3 eV": 17, "5 eV": 8.4}, "plasmonic_quality_−ε1/ε2_at_633_nm": 0.25, "colour_CIELAB": {"L*": 84, "a*": -1, "b*": 4, "C*": 4}, "sunlight_absorbed_by_an_opaque_piece_percent": 34, "daylight_through_a_10_nm_film_percent": 15, "width_of_hyperbolic_range_eV": 0.0, "absorption_of_a_small_sphere_in_water_um2_per_um3": {"400 to 700 nm": 11, "700 to 1350 nm": 3.4}, "mean_interband_ε2_from_800_to_2500_nm": 62}, "ground_state": {"method": "r²SCAN", "program": "our DFT code", "energy_above_hull_meV_per_atom": 17, "magnetic_order_without_4f_moments": "none"}, "notes_on_the_results": {"notes": ["The free electrons' plasma energy is 3.05 eV (3.3 across c and 2.6 along c). The plasmon is given for light polarised across c, where the crystal conducts best. That polarisation's ε₁ first rises through zero at 11.03 eV, but with an ε₂ of 2.6 that is too damped to count as a plasmon. With such a loss a zero counts only if its width is under a fifth of its energy, and this one's width is 8.05 eV. The lowest zero that is sharp, or has little loss, is the plasmon at 14.85 eV.", "For light polarised across c, the ε₂ of the transitions between bands is already over 1 at 0.3 eV, the lowest energy that is looked at, so no onset is given. A clear window, in which it stays under 1 just above the plasmon, is looked for only where the plasmon lies under 5 eV.", "At 633 nm, by axis, ε is −3.0 + 30i across c and −18 + 36i along c. Depending on the polarisation, it reflects 62% across c and 72% along c, a contrast of 10 points.", "The absorption of a small sphere of it in water has no strong, clear peak between 0.5 and 5 eV, but rises to 64 μm² per μm³ by 5 eV. The sphere's plasmon needs ε₁ near −3.5 and a small ε₂.", "From 1.35 eV to 1.42 eV, ε₁ is negative for one polarisation and positive for another. But to count as hyperbolic it has to be larger in size than ε₂ in both, and no such range is 0.05 eV wide. Within that stretch it comes nearest at 1.40 eV, where ε is −5.2 + 38i across c and 0.52 + 52i along c."]}, "run_times": {"this_property": ["Our DFT code, r²SCAN single point with independent-particle optics (18 atoms, 242 k-points, 121-point k-mesh for the optics, 328 bands, k·p interpolation between the k-points): 74 s on 16 vCPUs (AMD EPYC)."]}}